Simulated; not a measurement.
{"formula": "LaInPo2", "space_group": "Amm2", "property": "orbital make-up of the electronic states", "method": {"name": "r²SCAN+rVV10, with Löwdin's projections of the states", "program": "our DFT code", "known_error": "In our tests on 61 crystals, our DFT code and VASP agreed within 0.05 eV on a centre and 1 point on a share nine times in ten, but another choice of orbitals often changes a share by 10 to 60% of itself, and typically moves a centre by 0.1 eV, or by 0.3 for an early metal's d and 0.7 for a metal's p."}, "notes": ["Our DFT code projects the states on free atoms' orbitals, made orthogonal by Löwdin's method, and our own script averages over energy, so counts and shares are approximate.", "A shell's centre is the mean energy of the middle 80% of its filled states, over all its element's atoms, and its marks are the means around their 10% and 90% points. Its count includes its share of the bonds, so a formally empty shell has one too.", "Energies are from the valence-band top, and states are counted down to −12 eV, or −17 for La 5d, In 5s, In 5p and Po 6p. A shell may have gaps between its marks, so its centre is a mean and needn't be a level. Weight in a distant band can pull a mark far out, and the centre too.", "The shares of the highest filled and the lowest empty state are means over any states that are degenerate with them. Those within 0.3 eV can differ, since a flatter band nearby can outweigh that state.", "The rest of the states lies in shells that aren't named, such as most elements' outer s, or in no orbital, as between the atoms. Most metals' empty p shells aren't projected on, so their neighbours' counts and shares take in part of that weight.", "The d shell of La is wide enough to take in part of the neighbours' states, so its weight in the filled states can be too high.", "The f shell of La is empty in the free atom, so its count is mixed in from other states, and its weight in the filled states depends much on the projection.", "r²SCAN puts the empty f levels of La too low, so their share of the lowest empty states can be too high.", "These states are calculated without spin–orbit coupling, which would split In 5p and Po 6p, and could mix or swap the make-up of the band edges.", "The remaining notes are on the crystal's structure and ground state.", "Nearly all the compounds of Po from which the hull is built are copies of like elements' compounds, so a missing competing phase is likelier than usual.", "The ground state's two gaps alone don't show whether spin–orbit coupling has inverted the bands.", "Without spin–orbit coupling, the gap in r²SCAN+rVV10 of a compound of Pb, Bi or Po can be far wider than the real one, as it is in PbTe and Bi₂Te₃.", "With spin–orbit coupling a gap in r²SCAN+rVV10 is usually too narrow, unless the bands are inverted, so it needn't be nearer the real one than the gap without."], "structure": {"cell": {"a": 4.734, "b": 4.53, "c": 12.329}, "sites": [["La", "2a", 0, 0, 0], ["In", "2b", 0.5, 0, 0.192], ["Po", "2a", 0, 0, 0.7101], ["Po", "2b", 0.5, 0, 0.431]], "relaxed_in": "r²SCAN+rVV10", "starting_structure": "a guess, made by putting other elements into another crystal's structure, with its cell estimated from like compounds, by learned potentials and a fit to DFT's volumes"}, "values": {"filled_shells": {"La 5d": {"electrons_per_atom": 2.0, "centre_eV": -2.86, "lower_mark_eV": -8.4, "upper_mark_eV": -1.2}, "La 4f": {"electrons_per_atom": 0.2, "centre_eV": -1.71, "lower_mark_eV": -3.3, "upper_mark_eV": -0.7}, "In 5s": {"electrons_per_atom": 1.4, "centre_eV": -5.05, "lower_mark_eV": -7.0, "upper_mark_eV": -1.1}, "In 5p": {"electrons_per_atom": 1.6, "centre_eV": -3.81, "lower_mark_eV": -12.4, "upper_mark_eV": -1.2}, "Po 6p": {"electrons_per_atom": 4.3, "centre_eV": -2.83, "lower_mark_eV": -4.9, "upper_mark_eV": -1.4}}, "shares_within_0.3_eV_of_the_valence_band_top_percent": {"Po 6p": 48, "In 5p": 17, "La 5d": 13, "In 5s": 13, "La 4f": 5, "the rest": 5}, "shares_within_0.3_eV_of_the_conduction_band_bottom_percent": {"La 5d": 42, "In 5p": 27, "La 4f": 10, "Po 6p": 7, "In 5s": 4, "the rest": 9}, "shares_of_the_highest_filled_state_percent": {"Po 6p": 56, "In 5s": 14, "La 5d": 11, "In 5p": 11, "La 4f": 5, "the rest": 4}, "shares_of_the_lowest_empty_state_percent": {"La 5d": 47, "In 5p": 45, "La 4f": 6, "the rest": 2}}, "ground_state": {"method": "r²SCAN+rVV10", "program": "our DFT code", "energy_above_hull_meV_per_atom": 0, "magnetic_order": "none"}, "run_times": {"this_property": ["Our DFT code, r²SCAN+rVV10 single point with density of states (4 atoms, 294 k-points, 2,028-point k-mesh for the density of states): 18 s on 16 vCPUs (AMD EPYC)."]}}